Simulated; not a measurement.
{"formula": "BiScSe3", "space_group": "P2_1/m", "property": "Bader charges", "method": {"name": "r²SCAN+rVV10, with Bader's analysis of the density", "program": "our DFT code", "known_error": "In our tests on over 100 crystals, our DFT code's and VASP's mean charges of an element differed by 0.01 e in the median, and by about 0.3 e at most, in perchlorates, where our DFT code's match a calculation with all the electrons."}, "notes": ["Sites are numbered by element in the order of the structure's list, and are given only where an element's atoms differ by 0.05 e or more.", "A Bader charge is not an oxidation state: in a salt it's usually smaller, and in an alloy it also counts how the atoms share the space.", "Our own script averages the atoms' charges, and gives any maximum of the density on a bond between two like atoms of a non-metal or metalloid to those atoms.", "The values leave out spin–orbit coupling.", "The remaining notes are on the crystal's structure and ground state.", "Without spin–orbit coupling, the gap in r²SCAN+rVV10 of a compound of Pb, Bi or Po can be far wider than the real one, as it is in PbTe and Bi₂Te₃.", "With spin–orbit coupling a gap in r²SCAN+rVV10 is usually too narrow, so it needn't be nearer the real one than the gap without."], "values": {"mean_charges_e": {"Bi": 1.15, "Sc": 1.81, "Se": -0.98}, "charges_of_unlike_sites_e": {"Se1": -1.14, "Se2": -0.67, "Se3": -1.15}, "mean_basin_volumes_Å3": {"Bi": 24.0, "Sc": 10.8, "Se": 34.0}}, "structure": {"cell": {"a": 6.721, "b": 3.975, "c": 10.413, "beta": 100.11}, "sites": [["Bi", "2e", 0.151, 0.25, 0.1485], ["Sc", "2e", 0.2655, 0.25, 0.5149], ["Se", "2e", 0.5363, 0.25, 0.3466], ["Se", "2e", 0.7365, 0.25, 1.0141], ["Se", "2e", 0.9466, 0.25, 0.6388]], "relaxed_in": "r²SCAN+rVV10", "starting_structure": "a calculated one from the Alexandria database"}, "ground_state": {"method": "r²SCAN+rVV10", "program": "our DFT code", "energy_above_hull_meV_per_atom": 35, "magnetic_order": "none"}, "run_times": {"this_property": ["Our DFT code, r²SCAN+rVV10 single point with Bader charges (10 atoms, 150 k-points): 8 s on 16 vCPUs (AMD EPYC)."]}}